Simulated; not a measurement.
{"material": "amorphous HfO₂ on monolayer MoS₂", "family": "amorphous insulators on monolayer channels", "design": {"channel": "MoS2", "host": "Hf", "guest": null, "share": 0.2, "nitrogen": 0}, "what": "one periodic stack of amorphous HfO₂ and monolayer MoS₂, with two interfaces", "formula": "Hf37Mo12H8O78S24", "method": "A stack is periodic, with one perfect trigonal prismatic sheet of 12 formula units between the two faces of a film of the insulator. The film was melted and quenched alone by the learned potential PET-MAD, with every mass set to 25 u, and four hydrogens on each face, which extra anions balance (two H₂O in an oxide). Restraints kept it within 21 Å, the anions apart, and each hydrogen on an anion near its face. That potential, with D3's dispersion, laid the sheet on the film and set the stack's height. Then r²SCAN+rVV10 relaxed its atoms for up to about eight steps at Γ, and r²SCAN at one other k-point lined up the sheet and the film's middle by the potentials at their atoms. The insulator's edges are medians over 6 cells of the glass alone, which PET-MAD quenched and r²SCAN relaxed. They are from PBE0 with 1/ε∞ of exact exchange, in one snapshot of PET-MAD's zero-point and 300 K vibrations. The sheet is cut from the 2H crystal, as r²SCAN+rVV10 relaxes that. Its edges are the free sheet's in HSE06, each moved as spin–orbit coupling moves r²SCAN's. The code is our DFT code, but for the crystal, the spin–orbit shifts and the glass's ε∞, which are VASP's.", "check_against_measurements": {"summary": "This method failed its check, against 20 barriers for holes by photoemission on MoS₂ and WS₂ of one or more layers. A change of insulator was 1.31 eV off (root mean square), where 0.5 was allowed and predicting no change gives 1.28. The values were 1.0 eV off, and the worst, one each of TiO₂ and ZnO, 2.5 eV. Three changes of channel on silica were 0.95 eV off, against 0.57. Six conduction edges by internal photoemission were from 0.4 eV too low to 1.4 eV too high. These figures are from before hydrogen was tethered to the anions in the melt. The channel's gap, which the barrier for electrons subtracts, is unchecked, as are the density, the permittivity and the bonds.", "properties": {}}, "caveats": ["The barriers rest on the dipoles of the film's faces, which the potential and the assumed amount of hydrogen set, and the standard errors leave that out. The potential feels no long-range field, and nothing keeps a film unpolarised. So a stack's barriers are for the film's middle, between faces whose own can differ by 2 eV. An insulator that is grown on a sheet may meet it quite differently, and its screening of the sheet's gap isn't included.", "A stack has a gap if r²SCAN gives it over 0.3 eV at its one k-point. The others are averaged in, and the mean is unsound if they are the majority.", "By our own rule, a cell is partly crystallised if its cations' strongest Bragg peak is over half a perfect crystal's. Glassy ones have 0.15 to 0.4 of it, and some lie between.", "The hybrid's gaps of these glasses can miss those of real films by about 2 eV either way. Silica's is 9.9 eV against a measured 8.9 (Afanas'ev and Stesmans, 2000).", "The quick quench leaves defects in some films, such as molecules of water, or silicon with under four anions."], "against_photoemission": "In this design's estimate for four sheets, against channels of more than one layer, the barrier for holes is 0.36 eV above the median of 2 series of measurements (whose values span 0.2 eV).", "this_stack": {"electron_barrier_ev": 2.244, "hole_barrier_ev": 1.901, "r2scan_gap_at_one_k_point_ev": 2.121}, "mean_of_all_stacks": {"electron_barrier_ev": 2.431, "hole_barrier_ev": 1.713, "percent_with_a_gap": 100.0}, "partly_crystallised": false, "strongest_bragg_peak_of_the_cations": 0.254, "closest_pair_across_without_hydrogen": {"atoms": "S–O", "angstrom": 2.96}, "hydrogens_on_no_anion": 0, "quench_ps": 14.1, "structure_from_learned_potential": {"lattice_angstrom": [[11.0, 0.0, 0.0], [-5.5, 9.526, 0.0], [0.0, 0.0, 23.881]], "sites_fractional": [["Mo", 0.169, 0.6729, 0.0717], ["S", 0.8348, 0.3401, 0.006], ["S", 0.8348, 0.341, 0.1362], ["Mo", 0.336, 0.007, 0.0716], ["S", 0.0016, 0.6726, 0.0071], ["S", 0.0016, 0.673, 0.1365], ["Mo", 0.1678, 0.1725, 0.0718], ["S", 0.8349, 0.8392, 0.0067], ["S", 0.8354, 0.8404, 0.1367], ["Mo", 0.3357, 0.5068, 0.0721], ["S", 0.0017, 0.1727, 0.0063], ["S", 0.0006, 0.1736, 0.1358], ["Mo", 0.5029, 0.8399, 0.0724], ["S", 0.1696, 0.5069, 0.0067], ["S", 0.1679, 0.5061, 0.1368], ["Mo", 0.5032, 0.3407, 0.0714], ["S", 0.1687, 0.0071, 0.0069], ["S", 0.1691, 0.0062, 0.1366], ["Mo", 0.6689, 0.6727, 0.0719], ["S", 0.3351, 0.3397, 0.0075], ["S", 0.3359, 0.3397, 0.1365], ["Mo", 0.8347, 0.0061, 0.0714], ["S", 0.5025, 0.6731, 0.0071], ["S", 0.5026, 0.6729, 0.1374], ["Mo", 0.6685, 0.1733, 0.0714], ["S", 0.3373, 0.84, 0.0073], ["S", 0.3349, 0.8397, 0.137], ["Mo", 0.8342, 0.5061, 0.0714], ["S", 0.5018, 0.1734, 0.0062], ["S", 0.5028, 0.1751, 0.1361], ["Mo", 0.0017, 0.8399, 0.0716], ["S", 0.6687, 0.5073, 0.0064], ["S", 0.669, 0.5066, 0.1368], ["Mo", 0.0013, 0.3399, 0.0712], ["S", 0.6681, 0.0057, 0.0065], ["S", 0.6699, 0.008, 0.1369], ["O", 0.631, 0.7338, 0.4633], ["O", 0.8958, 0.244, 0.7432], ["O", 0.9528, 0.5109, 0.3929], ["Hf", 0.7948, 0.2713, 0.5675], ["O", 0.3816, 0.2969, 0.3743], ["Hf", 0.4844, 0.9161, 0.598], ["Hf", 0.3099, 0.2602, 0.4511], ["Hf", 0.6876, 0.5147, 0.636], ["O", 0.6515, 0.9181, 0.6478], ["O", 0.1133, 0.549, 0.3004], ["O", 0.4295, 0.437, 0.7576], ["O", 0.8847, 0.0231, 0.7109], ["O", 0.8646, 0.2453, 0.3746], ["O", 0.7717, 0.9704, 0.4102], ["O", 0.599, 0.1052, 0.4588], ["O", 0.0722, 0.8842, 0.7909], ["Hf", 0.3249, 0.4377, 0.6843], ["O", 0.1271, 0.739, 0.7065], ["O", 0.3298, 0.8381, 0.7953], ["O", 0.3298, 0.5031, 0.6004], ["O", 0.1812, 0.8438, 0.9017], ["Hf", 0.9628, 0.145, 0.403], ["O", 0.6562, 0.0674, 0.5571], ["Hf", 0.3095, 0.0763, 0.5564], ["O", 0.1433, 0.9361, 0.5963], ["O", 0.2075, 0.5728, 0.5105], ["O", 0.4484, 0.6064, 0.3833], ["O", 0.8986, 0.6608, 0.4642], ["O", 0.7813, 0.4418, 0.3043], ["O", 0.3186, 0.4218, 0.2705], ["Hf", 0.2516, 0.9414, 0.8323], ["Hf", 0.2829, 0.5305, 0.3326], ["O", 0.1272, 0.1556, 0.8042], ["O", 0.3918, 0.6338, 0.718], ["O", 0.4065, 0.2335, 0.2745], ["Hf", 0.1833, 0.7233, 0.3561], ["Hf", 0.3203, 0.7692, 0.7181], ["Hf", 0.8274, 0.6, 0.3714], ["O", 0.864, 0.3819, 0.4907], ["Hf", 0.0547, 0.8907, 0.4177], ["O", 0.6244, 0.866, 0.768], ["O", 0.9809, 0.9294, 0.4891], ["O", 0.3511, 0.4041, 0.8757], ["O", 0.6315, 0.1698, 0.7528], ["O", 0.4469, 0.1016, 0.6163], ["Hf", 0.2261, 0.2122, 0.3069], ["O", 0.855, 0.7242, 0.5953], ["O", 0.782, 0.8959, 0.5492], ["O", 0.7892, 0.2302, 0.6531], ["O", 0.8449, 0.7897, 0.3914], ["O", 0.114, 0.2254, 0.4608], ["O", 0.9022, 0.5128, 0.7858], ["O", 0.0272, 0.7624, 0.3444], ["O", 0.5912, 0.1762, 0.3497], ["O", 0.4559, 0.3805, 0.6405], ["Hf", 0.4237, 0.4107, 0.5587], ["Hf", 0.0045, 0.0995, 0.5331], ["O", 0.0898, 0.0634, 0.3717], ["O", 0.7595, 0.677, 0.7833], ["O", 0.9024, 0.252, 0.2516], ["O", 0.492, 0.7916, 0.5358], ["Hf", 0.6538, 0.7625, 0.3713], ["Hf", 0.5872, 0.6708, 0.759], ["O", 0.3778, 0.4584, 0.4816], ["O", 0.8689, 0.1365, 0.4887], ["O", 0.9603, 0.08, 0.6143], ["Hf", 0.6978, 0.0339, 0.7227], ["O", 0.0819, 0.1049, 0.2517], ["Hf", 0.9874, 0.2426, 0.6676], ["Hf", 0.7835, 0.726, 0.5121], ["Hf", 0.8095, 0.8734, 0.6393], ["O", 0.0343, 0.6156, 0.5666], ["Hf", 0.8075, 0.3643, 0.7304], ["Hf", 0.4807, 0.1605, 0.6977], ["O", 0.1664, 0.2351, 0.693], ["O", 0.1319, 0.3176, 0.3468], ["O", 0.3744, 0.1427, 0.8497], ["O", 0.7138, 0.3861, 0.5862], ["Hf", 0.7363, 0.2827, 0.4235], ["Hf", 0.3907, 0.9698, 0.445], ["O", 0.0035, 0.3326, 0.584], ["O", 0.6211, 0.5648, 0.5557], ["O", 0.4728, 0.9604, 0.692], ["O", 0.6618, 0.6756, 0.6772], ["Hf", 0.5622, 0.3402, 0.3279], ["O", 0.3537, 0.7439, 0.3116], ["Hf", 0.6685, 0.9489, 0.4873], ["O", 0.6303, 0.3642, 0.7009], ["O", 0.6365, 0.8836, 0.3146], ["Hf", 0.5069, 0.9579, 0.3161], ["O", 0.6664, 0.4127, 0.4088], ["Hf", 0.0434, 0.7493, 0.6292], ["O", 0.2891, 0.7457, 0.6262], ["Hf", 0.1687, 0.5427, 0.594], ["O", 0.1377, 0.4532, 0.6752], ["O", 0.4888, 0.0177, 0.2425], ["O", 0.8731, 0.5652, 0.6789], ["O", 0.9664, 0.8502, 0.6885], ["O", 0.4926, 0.6547, 0.8418], ["O", 0.304, 0.1105, 0.7378], ["O", 0.4795, 0.8486, 0.4295], ["Hf", 0.0819, 0.0426, 0.7351], ["Hf", 0.9335, 0.6924, 0.7548], ["Hf", 0.926, 0.3832, 0.3099], ["O", 0.3651, 0.938, 0.5285], ["O", 0.2189, 0.2064, 0.5531], ["O", 0.2172, 0.5895, 0.4075], ["Hf", 0.3279, 0.2739, 0.8136], ["O", 0.1681, 0.785, 0.4408], ["Hf", 0.0363, 0.5774, 0.475], ["O", 0.3301, 0.9372, 0.3616], ["O", 0.2548, 0.0504, 0.4591], ["O", 0.652, 0.5797, 0.3335], ["Hf", 0.3928, 0.6474, 0.465], ["O", 0.4495, 0.2664, 0.5112], ["H", 0.0512, 0.0279, 0.2261], ["H", 0.4556, 0.0842, 0.2399], ["H", 0.9417, 0.1933, 0.2426], ["H", 0.3843, 0.4429, 0.2404], ["H", 0.3419, 0.3822, 0.9152], ["H", 0.4567, 0.7176, 0.8479], ["H", 0.1214, 0.7534, 0.9179], ["H", 0.4308, 0.5605, 0.8602]]}, "structure_after_r2scan": {"lattice_angstrom": [[11.0, 0.0, 0.0], [-5.5, 9.526, 0.0], [0.0, 0.0, 23.881]], "sites_fractional": [["Mo", 0.1915, 0.6959, 0.0743], ["S", 0.8577, 0.3627, 0.0091], ["S", 0.8579, 0.3636, 0.1398], ["Mo", 0.3582, 0.0292, 0.0744], ["S", 0.0238, 0.6956, 0.0096], ["S", 0.0247, 0.696, 0.1399], ["Mo", 0.1906, 0.1952, 0.0749], ["S", 0.8577, 0.8627, 0.0095], ["S", 0.8585, 0.8632, 0.1403], ["Mo", 0.3578, 0.53, 0.0748], ["S", 0.0244, 0.1959, 0.0092], ["S", 0.0247, 0.1971, 0.1396], ["Mo", 0.5247, 0.8629, 0.0753], ["S", 0.1916, 0.5294, 0.009], ["S", 0.1908, 0.5296, 0.1402], ["Mo", 0.5257, 0.3631, 0.0742], ["S", 0.1914, 0.0298, 0.0092], ["S", 0.1922, 0.0291, 0.1401], ["Mo", 0.6912, 0.6959, 0.075], ["S", 0.3574, 0.3624, 0.01], ["S", 0.3589, 0.3627, 0.1396], ["Mo", 0.8578, 0.0297, 0.0748], ["S", 0.5248, 0.6965, 0.0096], ["S", 0.5243, 0.6958, 0.1407], ["Mo", 0.6915, 0.1961, 0.0747], ["S", 0.3595, 0.8629, 0.0093], ["S", 0.3565, 0.8615, 0.1398], ["Mo", 0.8572, 0.5292, 0.0745], ["S", 0.525, 0.1958, 0.0089], ["S", 0.5252, 0.1972, 0.1393], ["Mo", 0.0251, 0.8633, 0.0746], ["S", 0.6914, 0.5303, 0.009], ["S", 0.6911, 0.5288, 0.1403], ["Mo", 0.0246, 0.3632, 0.0745], ["S", 0.691, 0.029, 0.0095], ["S", 0.6915, 0.03, 0.1405], ["O", 0.6259, 0.7311, 0.462], ["O", 0.8789, 0.2209, 0.7404], ["O", 0.9564, 0.5184, 0.3903], ["Hf", 0.7919, 0.267, 0.5629], ["O", 0.3776, 0.2908, 0.3749], ["Hf", 0.4743, 0.9069, 0.5969], ["Hf", 0.2921, 0.25, 0.4497], ["Hf", 0.6785, 0.5014, 0.6332], ["O", 0.6481, 0.9141, 0.6478], ["O", 0.1112, 0.5496, 0.2986], ["O", 0.4216, 0.4242, 0.7554], ["O", 0.8731, 0.0035, 0.7121], ["O", 0.8633, 0.2482, 0.3755], ["O", 0.7632, 0.9689, 0.4104], ["O", 0.5921, 0.1039, 0.4607], ["O", 0.0614, 0.8661, 0.7898], ["Hf", 0.3165, 0.4243, 0.6812], ["O", 0.1162, 0.7222, 0.7044], ["O", 0.3212, 0.83, 0.7918], ["O", 0.3218, 0.4923, 0.5979], ["O", 0.1917, 0.8547, 0.9006], ["Hf", 0.955, 0.1429, 0.4046], ["O", 0.6498, 0.0626, 0.5593], ["Hf", 0.299, 0.0676, 0.5554], ["O", 0.1352, 0.9206, 0.5935], ["O", 0.2027, 0.5698, 0.5087], ["O", 0.4459, 0.6058, 0.3813], ["O", 0.9004, 0.6677, 0.4634], ["O", 0.779, 0.4405, 0.3037], ["O", 0.3114, 0.4178, 0.2692], ["Hf", 0.2485, 0.9392, 0.8278], ["Hf", 0.28, 0.5316, 0.3305], ["O", 0.1181, 0.1341, 0.8059], ["O", 0.3832, 0.6196, 0.7151], ["O", 0.4047, 0.2375, 0.274], ["Hf", 0.1776, 0.7221, 0.355], ["Hf", 0.3086, 0.7529, 0.7159], ["Hf", 0.8246, 0.6014, 0.3697], ["O", 0.8615, 0.3812, 0.4875], ["Hf", 0.0486, 0.8879, 0.4197], ["O", 0.6128, 0.847, 0.7694], ["O", 0.9697, 0.9368, 0.4869], ["O", 0.3333, 0.3899, 0.8756], ["O", 0.6214, 0.1536, 0.7491], ["O", 0.4356, 0.0917, 0.6159], ["Hf", 0.2233, 0.2124, 0.3081], ["O", 0.8489, 0.716, 0.5932], ["O", 0.7728, 0.8912, 0.5502], ["O", 0.8065, 0.255, 0.6483], ["O", 0.8399, 0.7901, 0.3893], ["O", 0.1032, 0.2324, 0.4627], ["O", 0.8971, 0.497, 0.7819], ["O", 0.025, 0.7666, 0.3443], ["O", 0.5869, 0.175, 0.3508], ["O", 0.4479, 0.371, 0.6372], ["Hf", 0.421, 0.4062, 0.555], ["Hf", 0.9971, 0.1085, 0.5354], ["O", 0.0926, 0.07, 0.3768], ["O", 0.7481, 0.6573, 0.7809], ["O", 0.9007, 0.2482, 0.254], ["O", 0.4849, 0.7852, 0.535], ["Hf", 0.65, 0.7637, 0.3704], ["Hf", 0.5765, 0.6521, 0.7573], ["O", 0.3691, 0.4518, 0.479], ["O", 0.8548, 0.1347, 0.4887], ["O", 0.9594, 0.065, 0.6167], ["Hf", 0.686, 0.0126, 0.7244], ["O", 0.0756, 0.0915, 0.2563], ["Hf", 0.9791, 0.2277, 0.6671], ["Hf", 0.7787, 0.7269, 0.5116], ["Hf", 0.8017, 0.8607, 0.639], ["O", 0.0206, 0.5956, 0.5662], ["Hf", 0.7966, 0.3488, 0.7261], ["Hf", 0.4679, 0.1435, 0.697], ["O", 0.1591, 0.224, 0.6955], ["O", 0.1302, 0.319, 0.3473], ["O", 0.3772, 0.1415, 0.844], ["O", 0.7026, 0.3769, 0.5807], ["Hf", 0.7261, 0.2763, 0.4222], ["Hf", 0.3853, 0.9674, 0.4446], ["O", 0.0026, 0.3071, 0.5773], ["O", 0.6153, 0.562, 0.5536], ["O", 0.4599, 0.9435, 0.6899], ["O", 0.6519, 0.6639, 0.6753], ["Hf", 0.5593, 0.343, 0.3278], ["O", 0.3502, 0.7454, 0.3109], ["Hf", 0.6603, 0.9446, 0.4876], ["O", 0.6188, 0.3479, 0.6972], ["O", 0.6332, 0.8851, 0.3138], ["Hf", 0.502, 0.9579, 0.3156], ["O", 0.667, 0.415, 0.4085], ["Hf", 0.0348, 0.7352, 0.6277], ["O", 0.2784, 0.7303, 0.624], ["Hf", 0.1596, 0.5271, 0.5912], ["O", 0.1268, 0.4374, 0.672], ["O", 0.4865, 0.0248, 0.2429], ["O", 0.8613, 0.5538, 0.6768], ["O", 0.9596, 0.836, 0.687], ["O", 0.4841, 0.638, 0.8407], ["O", 0.2891, 0.0878, 0.7362], ["O", 0.4746, 0.8473, 0.4295], ["Hf", 0.0701, 0.0256, 0.7355], ["Hf", 0.9244, 0.6759, 0.7531], ["Hf", 0.9247, 0.3844, 0.31], ["O", 0.3612, 0.9331, 0.5278], ["O", 0.2104, 0.1989, 0.5517], ["O", 0.2156, 0.589, 0.4055], ["Hf", 0.317, 0.2649, 0.8129], ["O", 0.165, 0.783, 0.44], ["Hf", 0.0324, 0.5756, 0.4733], ["O", 0.3271, 0.9374, 0.3614], ["O", 0.2446, 0.0422, 0.4608], ["O", 0.6467, 0.5754, 0.3321], ["Hf", 0.3871, 0.6423, 0.463], ["O", 0.4379, 0.2585, 0.5082], ["H", 0.0249, 0.0019, 0.2383], ["H", 0.4519, 0.0908, 0.2415], ["H", 0.9351, 0.186, 0.2439], ["H", 0.3777, 0.4336, 0.2398], ["H", 0.3267, 0.3712, 0.9154], ["H", 0.464, 0.7115, 0.8498], ["H", 0.1277, 0.7655, 0.917], ["H", 0.4185, 0.5471, 0.8602]]}, "definitions": "The barrier for holes is the channel's valence edge less the insulator's, and that for electrons is the insulator's conduction edge less the channel's. By our own rule, the glass's valence edge passes over one filled level for every 20 anions, which in oxides usually puts it 0.2 to 0.7 eV under the highest, and with nitrogen can put it further. Its conduction edge passes over up to as many empty levels that are spread over fewer than ten atoms.", "run_times": ["r²SCAN and HSE06 on the channel in our DFT code, 2 runs (3 to 12 atoms): 8 to 30 s each on 16 vCPUs (AMD EPYC, Intel Xeon).", "melt, quench and vibrations of the glass with PET-MAD, 6 runs (99 atoms): 858 to 1,550 s each on 4 vCPUs (AMD EPYC, Intel Xeon).", "r²SCAN relaxation of the glass in our DFT code, 6 runs (99 atoms): 121 to 575 s each on 16 vCPUs (AMD EPYC, Intel Xeon).", "levels of the glass in our DFT code, once with HSE06 and twice with dielectric-dependent PBE0, 6 runs (99 atoms): 457 to 883 s each on 16 vCPUs (AMD EPYC, Intel Xeon).", "melt and quench of the film with PET-MAD, 16 runs (123 atoms): 1,897 to 2,821 s each on 4 vCPUs (AMD EPYC).", "relaxation of the sheet on the film with PET-MAD and D3, 16 runs (159 atoms): 453 to 829 s each on 4 vCPUs (AMD EPYC).", "r²SCAN+rVV10 relaxation of the stack in our DFT code, 16 runs (159 atoms): 71 to 207 s each on 16 vCPUs (AMD EPYC, Intel Xeon)."]}